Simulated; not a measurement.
{"series": "A free film of a compound in the phase layered hexagonal (P6₃/mmc) with (0001) faces, 6 layers of cations thick, at its crystal's own lattice, bare", "what_changes": "the compound", "about": "These values are gathered from the members' own records, and the series may have further members that aren't given here. A pair of members is compared in the methods that have both. The methods disagree on it if two put it in opposite orders, each by more than any stated margin, and it's otherwise too close to tell if one is within that margin. Signs are counted likewise. A percentage is null where the mean size is within the margin. Agreement between methods doesn't show that they're right.", "quantities": [{"quantity": "the mean surface energy of its two faces, in J/m²", "methods_and_checks": ["Single points, in VASP unless another code is named, on r²SCAN+rVV10 structures that the learned potential PET-MAD searched, at 0 K with static nuclei. One-shot HSE06 is HSE06's energy and levels on r²SCAN+rVV10's orbitals, without self-consistency. r²SCAN+rVV10's bare surface energies, as means over Wulff shapes, against 17 measured on oxides, nearly all by calorimetry on powders: 28% off on average (our mark is 25%), and 7 are too large in size; the changes between them are 79% off (mark 50%), and 37 of 49 go the right way. This missed our marks. The measurements disagree too: monoclinic ZrO2 has 3.45 J/m² by its heat of solution (Radha et al., 2009), and 1.93 by that of adsorbing water (Drazin and Castro, 2015). r²SCAN+rVV10's shifts of the outer atoms, against 18 from diffraction on TiO2, Al2O3, MgO and ZnO: 64% off on average (our mark is 40%), and 12 are too large in size; 16 of 18 have the right sign. This missed our marks. A search with twice the effort, from another seed, found a lower form, by over 0.02 J/m², in 0 of 40 bare films that keep their phase. The largest gain was 0.00 J/m², or 0% of their mean surface energy. The records give the forms so found, but a film with no such start may have missed as much."], "members": [{"member": "AlN", "r²SCAN+rVV10": 1.176, "r²SCAN": 0.962, "PBEsol": 0.956, "LDA": 1.114, "one-shot HSE06": 0.886, "HSE06": 0.885}, {"member": "GaN", "r²SCAN+rVV10": 0.64, "r²SCAN": 0.41, "PBEsol": 0.398, "LDA": 0.527, "one-shot HSE06": 0.319, "HSE06": 0.319}, {"member": "ZnO", "r²SCAN+rVV10": 0.738, "r²SCAN": 0.539, "PBEsol": 0.467, "LDA": 0.652, "one-shot HSE06": 0.377, "HSE06": 0.377}], "agreement": {"margin": 0.02, "all methods": {"on_each_member's_sign": {"agree": 3, "disagree": 0}, "on_each_pair's_order": {"agree": 3, "disagree": 0}}, "r²SCAN against r²SCAN+rVV10": {"on_each_member's_sign": {"agree": 3, "disagree": 0}, "on_each_pair's_order": {"agree": 3, "disagree": 0}, "mean_difference": -0.214, "mean_absolute_difference_as_percent_of_the_mean_size": 25.2, "mean_absolute_difference_in_changes_between_members_as_percent_of_their_mean_size": 5.8}, "PBEsol against r²SCAN+rVV10": {"on_each_member's_sign": {"agree": 3, "disagree": 0}, "on_each_pair's_order": {"agree": 3, "disagree": 0}, "mean_difference": -0.244, "mean_absolute_difference_as_percent_of_the_mean_size": 28.7, "mean_absolute_difference_in_changes_between_members_as_percent_of_their_mean_size": 9.5}, "LDA against r²SCAN+rVV10": {"on_each_member's_sign": {"agree": 3, "disagree": 0}, "on_each_pair's_order": {"agree": 3, "disagree": 0}, "mean_difference": -0.087, "mean_absolute_difference_as_percent_of_the_mean_size": 10.2, "mean_absolute_difference_in_changes_between_members_as_percent_of_their_mean_size": 9.5}, "one-shot HSE06 against r²SCAN+rVV10": {"on_each_member's_sign": {"agree": 3, "disagree": 0}, "on_each_pair's_order": {"agree": 3, "disagree": 0}, "mean_difference": -0.324, "mean_absolute_difference_as_percent_of_the_mean_size": 38.1, "mean_absolute_difference_in_changes_between_members_as_percent_of_their_mean_size": 13.2}, "HSE06 against r²SCAN+rVV10": {"on_each_member's_sign": {"agree": 3, "disagree": 0}, "on_each_pair's_order": {"agree": 3, "disagree": 0}, "mean_difference": -0.324, "mean_absolute_difference_as_percent_of_the_mean_size": 38.1, "mean_absolute_difference_in_changes_between_members_as_percent_of_their_mean_size": 13.1}}}, {"quantity": "the film's energy over the compound's usual crystal, in meV per cation", "methods_and_checks": ["Single points, in VASP unless another code is named, on r²SCAN+rVV10 structures that the learned potential PET-MAD searched, at 0 K with static nuclei. One-shot HSE06 is HSE06's energy and levels on r²SCAN+rVV10's orbitals, without self-consistency. r²SCAN+rVV10's bare surface energies, as means over Wulff shapes, against 17 measured on oxides, nearly all by calorimetry on powders: 28% off on average (our mark is 25%), and 7 are too large in size; the changes between them are 79% off (mark 50%), and 37 of 49 go the right way. This missed our marks. The measurements disagree too: monoclinic ZrO2 has 3.45 J/m² by its heat of solution (Radha et al., 2009), and 1.93 by that of adsorbing water (Drazin and Castro, 2015). r²SCAN+rVV10's shifts of the outer atoms, against 18 from diffraction on TiO2, Al2O3, MgO and ZnO: 64% off on average (our mark is 40%), and 12 are too large in size; 16 of 18 have the right sign. This missed our marks. A search with twice the effort, from another seed, found a lower form, by over 0.02 J/m², in 0 of 40 bare films that keep their phase. The largest gain was 0.00 J/m², or 0% of their mean surface energy. The records give the forms so found, but a film with no such start may have missed as much."], "members": [{"member": "AlN", "r²SCAN+rVV10": 441.0, "r²SCAN": 409.3, "PBEsol": 369.8, "LDA": 394.9, "one-shot HSE06": 400.0, "HSE06": 400.1}, {"member": "GaN", "r²SCAN+rVV10": 618.1, "r²SCAN": 579.3, "PBEsol": 549.6, "LDA": 591.1, "one-shot HSE06": 557.8, "HSE06": 556.4}, {"member": "ZnO", "r²SCAN+rVV10": 262.2, "r²SCAN": 231.9, "PBEsol": 221.0, "LDA": 260.9, "one-shot HSE06": 209.5, "HSE06": 211.4}], "agreement": {"margin": 3.0, "all methods": {"on_each_member's_sign": {"agree": 3, "disagree": 0}, "on_each_pair's_order": {"agree": 3, "disagree": 0}}, "r²SCAN against r²SCAN+rVV10": {"on_each_member's_sign": {"agree": 3, "disagree": 0}, "on_each_pair's_order": {"agree": 3, "disagree": 0}, "mean_difference": -33.6, "mean_absolute_difference_as_percent_of_the_mean_size": 7.6, "mean_absolute_difference_in_changes_between_members_as_percent_of_their_mean_size": 2.4}, "PBEsol against r²SCAN+rVV10": {"on_each_member's_sign": {"agree": 3, "disagree": 0}, "on_each_pair's_order": {"agree": 3, "disagree": 0}, "mean_difference": -60.3, "mean_absolute_difference_as_percent_of_the_mean_size": 13.7, "mean_absolute_difference_in_changes_between_members_as_percent_of_their_mean_size": 8.4}, "LDA against r²SCAN+rVV10": {"on_each_member's_sign": {"agree": 3, "disagree": 0}, "on_each_pair's_order": {"agree": 3, "disagree": 0}, "mean_difference": -24.8, "mean_absolute_difference_as_percent_of_the_mean_size": 5.6, "mean_absolute_difference_in_changes_between_members_as_percent_of_their_mean_size": 12.6}, "one-shot HSE06 against r²SCAN+rVV10": {"on_each_member's_sign": {"agree": 3, "disagree": 0}, "on_each_pair's_order": {"agree": 3, "disagree": 0}, "mean_difference": -51.3, "mean_absolute_difference_as_percent_of_the_mean_size": 11.7, "mean_absolute_difference_in_changes_between_members_as_percent_of_their_mean_size": 5.4}, "HSE06 against r²SCAN+rVV10": {"on_each_member's_sign": {"agree": 3, "disagree": 0}, "on_each_pair's_order": {"agree": 3, "disagree": 0}, "mean_difference": -51.1, "mean_absolute_difference_as_percent_of_the_mean_size": 11.6, "mean_absolute_difference_in_changes_between_members_as_percent_of_their_mean_size": 5.8}}}, {"quantity": "the film's gap, in eV", "methods_and_checks": ["Single points, in VASP unless another code is named, on r²SCAN+rVV10 structures that the learned potential PET-MAD searched, at 0 K with static nuclei. One-shot HSE06 is HSE06's energy and levels on r²SCAN+rVV10's orbitals, without self-consistency. The crystals' ionisation energies in HSE06, one-shot or self-consistent, against 9 from photoemission on oxides and GaN: 7% off on average (our mark is 10%), and 3 are too large in size; the changes between them are 71% off (mark 50%), and 24 of 27 go the right way. This missed our marks. A search with twice the effort, from another seed, found a lower form, by over 0.02 J/m², in 0 of 40 bare films that keep their phase. The largest gain was 0.00 J/m², or 0% of their mean surface energy. The records give the forms so found, but a film with no such start may have missed as much. One-shot gaps are wider than self-consistent ones by 10% in TiO2, 32% in CeO2, and within 5% of them in our other compounds that had both."], "members": [{"member": "AlN", "r²SCAN+rVV10": 4.0, "one-shot HSE06": 4.65, "HSE06": 4.63}, {"member": "GaN", "r²SCAN+rVV10": 2.09, "one-shot HSE06": 2.89, "HSE06": 2.92}, {"member": "ZnO", "r²SCAN+rVV10": 1.63, "one-shot HSE06": 2.99, "HSE06": 2.92}], "agreement": {"margin": 0.05, "all methods": {"on_each_member's_sign": {"agree": 3, "disagree": 0}, "on_each_pair's_order": {"agree": 2, "disagree": 1}}, "one-shot HSE06 against r²SCAN+rVV10": {"on_each_member's_sign": {"agree": 3, "disagree": 0}, "on_each_pair's_order": {"agree": 2, "disagree": 1}, "mean_difference": 0.937, "mean_absolute_difference_as_percent_of_the_mean_size": 36.4, "mean_absolute_difference_in_changes_between_members_as_percent_of_their_mean_size": 30.0}, "HSE06 against r²SCAN+rVV10": {"on_each_member's_sign": {"agree": 3, "disagree": 0}, "on_each_pair's_order": {"agree": 2, "disagree": 0, "too_close_to_tell": 1}, "mean_difference": 0.917, "mean_absolute_difference_as_percent_of_the_mean_size": 35.6, "mean_absolute_difference_in_changes_between_members_as_percent_of_their_mean_size": 27.8}}}, {"quantity": "the crystal's ionisation energy through the film's faces, as their mean, in eV", "methods_and_checks": ["Single points, in VASP unless another code is named, on r²SCAN+rVV10 structures that the learned potential PET-MAD searched, at 0 K with static nuclei. One-shot HSE06 is HSE06's energy and levels on r²SCAN+rVV10's orbitals, without self-consistency. The crystals' ionisation energies in HSE06, one-shot or self-consistent, against 9 from photoemission on oxides and GaN: 7% off on average (our mark is 10%), and 3 are too large in size; the changes between them are 71% off (mark 50%), and 24 of 27 go the right way. This missed our marks. A search with twice the effort, from another seed, found a lower form, by over 0.02 J/m², in 0 of 40 bare films that keep their phase. The largest gain was 0.00 J/m², or 0% of their mean surface energy. The records give the forms so found, but a film with no such start may have missed as much. One-shot gaps are wider than self-consistent ones by 10% in TiO2, 32% in CeO2, and within 5% of them in our other compounds that had both."], "members": [{"member": "AlN", "r²SCAN+rVV10": 5.02, "one-shot HSE06": 5.58, "HSE06": 5.46}, {"member": "GaN", "r²SCAN+rVV10": 5.0, "one-shot HSE06": 5.47, "HSE06": 5.3}, {"member": "ZnO", "r²SCAN+rVV10": 5.68, "one-shot HSE06": 6.68, "HSE06": 6.36}], "agreement": {"margin": 0.05, "all methods": {"on_each_member's_sign": {"agree": 3, "disagree": 0}, "on_each_pair's_order": {"agree": 2, "disagree": 0, "too_close_to_tell": 1}}, "one-shot HSE06 against r²SCAN+rVV10": {"on_each_member's_sign": {"agree": 3, "disagree": 0}, "on_each_pair's_order": {"agree": 2, "disagree": 0, "too_close_to_tell": 1}, "mean_difference": 0.677, "mean_absolute_difference_as_percent_of_the_mean_size": 12.9, "mean_absolute_difference_in_changes_between_members_as_percent_of_their_mean_size": 77.9}, "HSE06 against r²SCAN+rVV10": {"on_each_member's_sign": {"agree": 3, "disagree": 0}, "on_each_pair's_order": {"agree": 2, "disagree": 0, "too_close_to_tell": 1}, "mean_difference": 0.473, "mean_absolute_difference_as_percent_of_the_mean_size": 9.0, "mean_absolute_difference_in_changes_between_members_as_percent_of_their_mean_size": 55.9}}}, {"quantity": "the mean surface stress, in N/m", "methods_and_checks": ["Single points, in VASP unless another code is named, on r²SCAN+rVV10 structures that the learned potential PET-MAD searched, at 0 K with static nuclei. One-shot HSE06 is HSE06's energy and levels on r²SCAN+rVV10's orbitals, without self-consistency. It hasn't been checked against measurements. A search with twice the effort, from another seed, found a lower form, by over 0.02 J/m², in 0 of 40 bare films that keep their phase. The largest gain was 0.00 J/m², or 0% of their mean surface energy. The records give the forms so found, but a film with no such start may have missed as much."], "members": [{"member": "AlN", "r²SCAN+rVV10": 4.59}, {"member": "GaN", "r²SCAN+rVV10": 2.1}, {"member": "ZnO", "r²SCAN+rVV10": 2.84}]}]}